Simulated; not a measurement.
{"formula": "Na3PrTm2S6", "space_group": "C2/m", "property": "relaxed structure and formation energy", "method": {"name": "r²SCAN", "program": "our DFT code", "known_error": "On compounds of trivalent lanthanides with 4f in the core in our tests, it missed measured volumes by 1.5% and five formation enthalpies by 0.1 eV per atom on average. Its competing phases and elements may have used any of our builds. Put on one zero, their energies agreed within 0.13 meV per atom in nine of ten, but about one magnetic run in fifty ended in another state."}, "notes": ["A learned potential took the relaxation's first steps, and DFT finished it. No distortion of lower symmetry was looked for, except any that an order of spins or orbitals brings, so the crystal may be unstable against one.", "The hull is built from a list of measured and predicted phases of these elements, in the same method. Most of those were relaxed by a learned potential and then loosely by DFT, which in a few left the potential's cell as it was.", "A label such as Na1 counts that element's sites, in the structure's order.", "The formation energy is relative to bcc Na, double hcp Pr, hcp Tm (taken without spin, though weak 5d moments would lower that metal by about 25 meV per atom in r²SCAN with 4f frozen) and orthorhombic S₈.", "Our list of phases has no other structure of this formula, so none was compared.", "Pr and Tm are calculated as trivalent, with their 4f electrons held in the core, so those moments and levels are left out. Their PAW files are pslibrary's, regenerated with an added f projector that was set by agreement with VASP.", "Holding 4f in the core leaves false steps in formation energy from one lanthanide to the next. The energy above the hull mostly cancels these steps. A frozen 4f shell overstates the lanthanides' contraction. In our r²SCAN tests against measured cells, insulators' volumes were typically 2% too large with Pr or Nd and 1 to 2% too small with Dy to Tm, against 0.5% too large with Y, La or Lu. Tm's empty 4f level may really lie below the conduction band, and narrow the gap.", "The gap in r²SCAN is usually too narrow, unless a real 4f level lies inside it."], "values": {"formation_energy_eV_per_atom": -2.115, "energy_above_hull_meV_per_atom": 9, "band_gap_eV": 2.66, "gap_is_direct": false, "least_direct_gap_eV": 2.97, "density_g_per_cm3": 4.47, "volume_Å3_per_atom": 22.91, "magnetic_order_without_4f_moments": "none", "dimensions_of_bonding": 3, "is_polar": false, "nearest_neighbours_Å": {"Tm–S": 2.72, "Na–S": 2.84, "Pr–S": 2.84}, "neighbours": {"Na1": "6 S (2 at 2.84 and 4 at 2.97 Å) [NaS₆ octahedron, angles 85 to 95°]", "Na2": "6 S (2 at 2.85, 2 at 2.95 and 2 at 2.97 Å) [NaS₆ octahedron, angles 84 to 95°]", "Pr": "6 S (4 at 2.84 and 2 at 2.85 Å) [PrS₆ octahedron, angles 86 to 94°]", "Tm": "6 S (4 at 2.72 and 2 at 2.73 Å) [TmS₆ octahedron, angles 85 to 92°]", "S1": "2 Tm at 2.73 Å, 3 Na (1 at 2.84 and 2 at 2.95 Å) and 1 Pr at 2.85 Å", "S2": "2 Tm at 2.72 Å, 1 Pr at 2.84 Å and 3 Na (1 at 2.85 and 2 at 2.97 Å)"}, "shortest_distances_of_other_pairs_Å": {"Na–Na": 3.98, "Tm–Tm": 3.99, "Pr–Tm": 3.99}, "lowest_mixture_of_other_formulas": [{"formula": "NaTmS2", "space_group": "R-3m", "share_of_atoms": 0.667, "formation_energy_eV_per_atom": -2.156, "structure_is_from": "the Materials Project"}, {"formula": "NaPrS2", "space_group": "R-3m", "share_of_atoms": 0.333, "formation_energy_eV_per_atom": -2.061, "structure_is_from": "the Materials Project"}], "energy_above_that_mixture_meV_per_atom": 9}, "structure": {"cell": {"a": 6.922, "b": 11.994, "c": 7.017, "beta": 109.26}, "sites": [["Na", "2a", 0, 0, 0], ["Na", "4g", 0, 0.3342, 0], ["Pr", "2d", 0, 0.5, 0.5], ["Tm", "4h", 0, 0.1669, 0.5], ["S", "4i", 0.2289, 0, 0.7297], ["S", "8j", 0.2502, 0.3262, 0.7283]], "relaxed_in": "r²SCAN", "before_relaxation": {"source": "a calculated one from the Alexandria database", "space_group": "C2/m", "cell": {"a": 6.947, "b": 12.034, "c": 7.08, "beta": 109.13}, "sites": [["Na", "2a", 0, 0, 0], ["Na", "4g", 0, 0.3339, 0], ["Pr", "2d", 0, 0.5, 0.5], ["Tm", "4h", 0, 0.1669, 0.5], ["S", "4i", 0.2292, 0, 0.728], ["S", "8j", 0.2491, 0.3266, 0.7266]]}}, "notes_on_the_results": {"notes": ["Through its 6 S, each Na shares edges with 6 Na, 2 Pr and 4 Tm, and corners with 2 Pr and 4 Tm. Through its 6 S, Pr shares edges with 6 Na and 6 Tm, and corners with 6 Na. Through its 6 S, Tm shares edges with 6 Na, 3 Pr and 3 Tm, and corners with 6 Na.", "No moments survive from a start with parallel spins.", "The band gap is indirect, from Γ to the zone-boundary point k = (0.5, 0.5, −0.5). The least direct gap lies at the zone-boundary point k = (0.5, 0.5, −0.5). Here k is in the reciprocal axes of the conventional cell."]}, "run_times": {"relaxation_and_ground_state": ["The learned potential PET-OMat, first guess at the structure, which DFT may not use (12 atoms): 6 s on 4 vCPUs (AMD EPYC).", "Our DFT code, r²SCAN single point, 2 runs (12 atoms): 22 s (36 k-points, spin-polarised) and 26 s (160 k-points) on 4 vCPUs (Intel Xeon).", "Our DFT code, r²SCAN relaxation (12 atoms, 36 k-points, 5 steps): 23 s on 4 vCPUs (Intel Xeon).", "Our DFT code, r²SCAN single point with band energies (12 atoms, 36 k-points, bands at 64 k-points): 10 s on 16 vCPUs (Intel Xeon).", "Our DFT code, r²SCAN single point with band energies, 2 runs (12 atoms, 36 k-points): 13 s (bands at 8 k-points) and 17 s (bands at 18 k-points) on 4 vCPUs (Intel Xeon).", "Together these used 9.8 vCPU-minutes."]}}